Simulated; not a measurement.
{"material": "amorphous Si₀.₈Ta₀.₂O₂.₁ on 4H-SiC", "family": "amorphous insulators on GaN and silicon carbide", "design": {"channel": "4H-SiC", "host": "Si", "guest": "Ta", "share": 0.2, "nitrogen": 0}, "what": "one periodic stack of amorphous Si₀.₈Ta₀.₂O₂.₁ and 4H-SiC(0001), with two interfaces", "formula": "Ta6C120H24O75Si144", "method": "Quenched from the melt with the learned potential PET-MAD, and partly relaxed in r²SCAN with the channel's inner planes held. The barriers use this stack's line-up, HSE06 edges for the channel, and dielectric-dependent PBE0 edges for the vibrating glass. The channel is two mirrored halves, whose backs are capped with hydrogen and face each other across a gap.", "check_against_measurements": {"summary": "Barriers for holes were compared with 18 photoemission values from three groups, mostly of simple oxides on GaN. A change of insulator within one group's values was 0.63 eV off, against 1.03 eV for predicting no change, but among the metal oxides alone it was hardly better than predicting no change. Barriers for electrons failed the same check (1.6 eV off, no better than no change), and oxynitrides, the interface's own dipole and the other properties are unchecked.", "properties": {"barrier for holes": {"bar": "missed, with an error in a change of 0.63 eV, where 0.5 was allowed and predicting no change gives 1.03", "least_change_taken_as_resolved": "0.65 eV"}}, "failed": {"barrier for electrons": "an error in a change of 1.63 eV, against a bar of 0.50 and 1.60 for predicting no change"}}, "known_limit": "Against 12 measured cases on GaN and SiC, ten of this method's conduction edges were within about 0.8 eV, as often high as low. MgO's was about 3 eV too low, and that of an oxide of Al and Ti 1.5 eV too high. So a change in the barrier for electrons between insulators was no better than predicting none.", "caveats": ["By our own rule, a cell is partly crystallised if its cations' strongest Bragg peak is over half a perfect crystal's. Glassy ones have 0.15 to 0.4 of it, and some lie between.", "The hybrid's gaps of these glasses can miss those of real films by about 2 eV either way. Silica's is 9.9 eV against a measured 8.9 (Afanas'ev and Stesmans, 2000), and MgO's barriers on GaN are 2.3 eV for holes and 0.1 for electrons, against a measured 1.2 and 2.8 (Supardan and colleagues, 2019)."], "against_photoemission": "This very pair wasn't compared. In the check's SiO₂ on 4H-SiC, the insulator's conduction edge over the channel's valence edge is 0.13 eV above one group's measured value, and the barrier for holes is 0.88 eV above one group's measured value. This design may miss by another amount.", "quench_ps": 13.8, "partly_crystallised": false, "strongest_bragg_peak_of_the_cations": 0.335, "barriers_ev": {"electrons": 1.536, "holes": 3.576}, "r2scan_gap_at_one_k_point_ev": 1.513, "largest_force_left_ev_angstrom": 0.044, "structure_from_learned_potential": {"lattice_angstrom": [[9.228, 5.328, 0.0], [-9.228, 5.328, 0.0], [0.0, 0.0, 44.714]], "sites_fractional": [["Si", 0.0014, 0.507, 0.6118], ["Si", 0.1676, 0.8388, 0.6111], ["Si", 0.006, 0.0159, 0.614], ["Si", 0.1779, 0.341, 0.612], ["Si", 0.3346, 0.6745, 0.612], ["Si", 0.3372, 0.1715, 0.6101], ["Si", 0.5038, 0.5048, 0.6125], ["Si", 0.6673, 0.846, 0.6151], ["Si", 0.498, 0.0034, 0.6119], ["Si", 0.6716, 0.342, 0.6123], ["Si", 0.836, 0.672, 0.6126], ["Si", 0.8405, 0.1753, 0.6135], ["C", 0.1674, 0.6712, 0.5978], ["C", 0.3343, 0.0045, 0.5972], ["C", 0.1706, 0.1729, 0.5974], ["C", 0.339, 0.5092, 0.5987], ["C", 0.5022, 0.839, 0.5984], ["C", 0.505, 0.3395, 0.5977], ["C", 0.669, 0.676, 0.601], ["C", 0.8356, 0.0064, 0.5996], ["C", 0.6697, 0.1716, 0.6005], ["C", 0.8357, 0.5063, 0.5971], ["C", 0.0012, 0.843, 0.6003], ["C", 0.0073, 0.3405, 0.5996], ["Si", 0.1666, 0.667, 0.5561], ["Si", 0.3334, 0.0005, 0.5558], ["Si", 0.1667, 0.1672, 0.5559], ["Si", 0.3342, 0.5016, 0.5564], ["Si", 0.5007, 0.8341, 0.5565], ["Si", 0.5012, 0.3346, 0.556], ["Si", 0.6668, 0.6685, 0.5573], ["Si", 0.8334, 0.0007, 0.557], ["Si", 0.6672, 0.1673, 0.5571], ["Si", 0.8335, 0.501, 0.5559], ["Si", 0.0, 0.8353, 0.557], ["Si", 0.0013, 0.3344, 0.5568], ["C", 0.1667, 0.5, 0.5426], ["C", 0.3333, 0.8333, 0.5426], ["C", 0.1667, 1.0, 0.5426], ["C", 0.3333, 0.3333, 0.5426], ["C", 0.5, 0.6667, 0.5426], ["C", 0.5, 0.1667, 0.5426], ["C", 0.6667, 0.5, 0.5426], ["C", 0.8333, 0.8333, 0.5426], ["C", 0.6667, 1.0, 0.5426], ["C", 0.8333, 0.3333, 0.5426], ["C", 0.0, 0.6667, 0.5426], ["C", 0.0, 0.1667, 0.5426], ["Si", 0.1667, 0.5, 0.5003], ["Si", 0.3333, 0.8333, 0.5003], ["Si", 0.1667, 1.0, 0.5003], ["Si", 0.3333, 0.3333, 0.5003], ["Si", 0.5, 0.6667, 0.5003], ["Si", 0.5, 0.1667, 0.5003], ["Si", 0.6667, 0.5, 0.5003], ["Si", 0.8333, 0.8333, 0.5003], ["Si", 0.6667, 1.0, 0.5003], ["Si", 0.8333, 0.3333, 0.5003], ["Si", 0.0, 0.6667, 0.5003], ["Si", 0.0, 0.1667, 0.5003], ["C", 0.1667, 0.6667, 0.4862], ["C", 0.3333, 0.0, 0.4862], ["C", 0.1667, 0.1667, 0.4862], ["C", 0.3333, 0.5, 0.4862], ["C", 0.5, 0.8333, 0.4862], ["C", 0.5, 0.3333, 0.4862], ["C", 0.6667, 0.6667, 0.4862], ["C", 0.8333, 0.0, 0.4862], ["C", 0.6667, 0.1667, 0.4862], ["C", 0.8333, 0.5, 0.4862], ["C", 0.0, 0.8333, 0.4862], ["C", 0.0, 0.3333, 0.4862], ["Si", 0.1667, 0.6667, 0.4439], ["Si", 0.3333, 0.0, 0.4439], ["Si", 0.1667, 0.1667, 0.4439], ["Si", 0.3333, 0.5, 0.4439], ["Si", 0.5, 0.8333, 0.4439], ["Si", 0.5, 0.3333, 0.4439], ["Si", 0.6667, 0.6667, 0.4439], ["Si", 0.8333, 0.0, 0.4439], ["Si", 0.6667, 0.1667, 0.4439], ["Si", 0.8333, 0.5, 0.4439], ["Si", 0.0, 0.8333, 0.4439], ["Si", 0.0, 0.3333, 0.4439], ["C", 1.0, 0.5, 0.43], ["C", 0.1667, 0.8333, 0.43], ["C", 0.0, 0.0, 0.43], ["C", 0.1667, 0.3333, 0.43], ["C", 0.3333, 0.6667, 0.43], ["C", 0.3333, 0.1667, 0.43], ["C", 0.5, 0.5, 0.43], ["C", 0.6667, 0.8333, 0.43], ["C", 0.5, 1.0, 0.43], ["C", 0.6667, 0.3333, 0.43], ["C", 0.8333, 0.6667, 0.43], ["C", 0.8333, 0.1667, 0.43], ["Si", 1.0, 0.5, 0.3876], ["Si", 0.1667, 0.8333, 0.3876], ["Si", 0.0, 0.0, 0.3876], ["Si", 0.1667, 0.3333, 0.3876], ["Si", 0.3333, 0.6667, 0.3876], ["Si", 0.3333, 0.1667, 0.3876], ["Si", 0.5, 0.5, 0.3876], ["Si", 0.6667, 0.8333, 0.3876], ["Si", 0.5, 1.0, 0.3876], ["Si", 0.6667, 0.3333, 0.3876], ["Si", 0.8333, 0.6667, 0.3876], ["Si", 0.8333, 0.1667, 0.3876], ["C", 0.1667, 0.6667, 0.3735], ["C", 0.3333, 0.0, 0.3735], ["C", 0.1667, 0.1667, 0.3735], ["C", 0.3333, 0.5, 0.3735], ["C", 0.5, 0.8333, 0.3735], ["C", 0.5, 0.3333, 0.3735], ["C", 0.6667, 0.6667, 0.3735], ["C", 0.8333, 0.0, 0.3735], ["C", 0.6667, 0.1667, 0.3735], ["C", 0.8333, 0.5, 0.3735], ["C", 0.0, 0.8333, 0.3735], ["C", 0.0, 0.3333, 0.3735], ["H", 0.1667, 0.6667, 0.3496], ["H", 0.3333, 0.0, 0.3496], ["H", 0.1667, 0.1667, 0.3496], ["H", 0.3333, 0.5, 0.3496], ["H", 0.5, 0.8333, 0.3496], ["H", 0.5, 0.3333, 0.3496], ["H", 0.6667, 0.6667, 0.3496], ["H", 0.8333, 0.0, 0.3496], ["H", 0.6667, 0.1667, 0.3496], ["H", 0.8333, 0.5, 0.3496], ["H", 0.0, 0.8333, 0.3496], ["H", 0.0, 0.3333, 0.3496], ["Si", 0.9974, 0.5008, 0.0017], ["Si", 0.1617, 0.8321, 0.9999], ["Si", 0.9976, 0.007, 0.9987], ["Si", 0.1682, 0.3402, 0.0007], ["Si", 0.3323, 0.6684, 0.0002], ["Si", 0.3322, 0.1711, 0.9994], ["Si", 0.4996, 0.5005, 0.0], ["Si", 0.6694, 0.8316, 0.9994], ["Si", 0.4942, 0.9937, 0.9966], ["Si", 0.6592, 0.3348, 0.9975], ["Si", 0.832, 0.6662, 0.9999], ["Si", 0.8342, 0.1711, 0.0002], ["C", 0.1659, 0.6683, 0.0149], ["C", 0.3313, 0.0, 0.012], ["C", 0.165, 0.1696, 0.0136], ["C", 0.3347, 0.504, 0.0143], ["C", 0.5019, 0.8342, 0.0131], ["C", 0.4974, 0.3339, 0.0148], ["C", 0.6671, 0.6665, 0.014], ["C", 0.8312, 0.0018, 0.0139], ["C", 0.6616, 0.1659, 0.011], ["C", 0.8284, 0.4983, 0.0141], ["C", 0.9974, 0.8377, 0.0133], ["C", 0.9997, 0.336, 0.0149], ["Si", 0.1667, 0.6671, 0.0566], ["Si", 0.3334, 0.0, 0.0554], ["Si", 0.1664, 0.167, 0.056], ["Si", 0.3337, 0.5007, 0.0564], ["Si", 0.5007, 0.834, 0.0558], ["Si", 0.4999, 0.3335, 0.0562], ["Si", 0.6669, 0.6665, 0.0562], ["Si", 0.8329, 0.0001, 0.0561], ["Si", 0.665, 0.1663, 0.055], ["Si", 0.8316, 0.4992, 0.0562], ["Si", 0.9995, 0.8344, 0.0559], ["Si", 0.0, 0.3338, 0.0567], ["C", 0.1667, 0.5, 0.0703], ["C", 0.3333, 0.8333, 0.0703], ["C", 0.1667, 1.0, 0.0703], ["C", 0.3333, 0.3333, 0.0703], ["C", 0.5, 0.6667, 0.0703], ["C", 0.5, 0.1667, 0.0703], ["C", 0.6667, 0.5, 0.0703], ["C", 0.8333, 0.8333, 0.0703], ["C", 0.6667, 1.0, 0.0703], ["C", 0.8333, 0.3333, 0.0703], ["C", 0.0, 0.6667, 0.0703], ["C", 0.0, 0.1667, 0.0703], ["Si", 0.1667, 0.5, 0.1126], ["Si", 0.3333, 0.8333, 0.1126], ["Si", 0.1667, 1.0, 0.1126], ["Si", 0.3333, 0.3333, 0.1126], ["Si", 0.5, 0.6667, 0.1126], ["Si", 0.5, 0.1667, 0.1126], ["Si", 0.6667, 0.5, 0.1126], ["Si", 0.8333, 0.8333, 0.1126], ["Si", 0.6667, 1.0, 0.1126], ["Si", 0.8333, 0.3333, 0.1126], ["Si", 0.0, 0.6667, 0.1126], ["Si", 0.0, 0.1667, 0.1126], ["C", 0.1667, 0.6667, 0.1267], ["C", 0.3333, 0.0, 0.1267], ["C", 0.1667, 0.1667, 0.1267], ["C", 0.3333, 0.5, 0.1267], ["C", 0.5, 0.8333, 0.1267], ["C", 0.5, 0.3333, 0.1267], ["C", 0.6667, 0.6667, 0.1267], ["C", 0.8333, 0.0, 0.1267], ["C", 0.6667, 0.1667, 0.1267], ["C", 0.8333, 0.5, 0.1267], ["C", 0.0, 0.8333, 0.1267], ["C", 0.0, 0.3333, 0.1267], ["Si", 0.1667, 0.6667, 0.1689], ["Si", 0.3333, 0.0, 0.1689], ["Si", 0.1667, 0.1667, 0.1689], ["Si", 0.3333, 0.5, 0.1689], ["Si", 0.5, 0.8333, 0.1689], ["Si", 0.5, 0.3333, 0.1689], ["Si", 0.6667, 0.6667, 0.1689], ["Si", 0.8333, 0.0, 0.1689], ["Si", 0.6667, 0.1667, 0.1689], ["Si", 0.8333, 0.5, 0.1689], ["Si", 0.0, 0.8333, 0.1689], ["Si", 0.0, 0.3333, 0.1689], ["C", 1.0, 0.5, 0.1829], ["C", 0.1667, 0.8333, 0.1829], ["C", 0.0, 0.0, 0.1829], ["C", 0.1667, 0.3333, 0.1829], ["C", 0.3333, 0.6667, 0.1829], ["C", 0.3333, 0.1667, 0.1829], ["C", 0.5, 0.5, 0.1829], ["C", 0.6667, 0.8333, 0.1829], ["C", 0.5, 1.0, 0.1829], ["C", 0.6667, 0.3333, 0.1829], ["C", 0.8333, 0.6667, 0.1829], ["C", 0.8333, 0.1667, 0.1829], ["Si", 1.0, 0.5, 0.2252], ["Si", 0.1667, 0.8333, 0.2252], ["Si", 0.0, 0.0, 0.2252], ["Si", 0.1667, 0.3333, 0.2252], ["Si", 0.3333, 0.6667, 0.2252], ["Si", 0.3333, 0.1667, 0.2252], ["Si", 0.5, 0.5, 0.2252], ["Si", 0.6667, 0.8333, 0.2252], ["Si", 0.5, 1.0, 0.2252], ["Si", 0.6667, 0.3333, 0.2252], ["Si", 0.8333, 0.6667, 0.2252], ["Si", 0.8333, 0.1667, 0.2252], ["C", 0.1667, 0.6667, 0.2393], ["C", 0.3333, 0.0, 0.2393], ["C", 0.1667, 0.1667, 0.2393], ["C", 0.3333, 0.5, 0.2393], ["C", 0.5, 0.8333, 0.2393], ["C", 0.5, 0.3333, 0.2393], ["C", 0.6667, 0.6667, 0.2393], ["C", 0.8333, 0.0, 0.2393], ["C", 0.6667, 0.1667, 0.2393], ["C", 0.8333, 0.5, 0.2393], ["C", 0.0, 0.8333, 0.2393], ["C", 0.0, 0.3333, 0.2393], ["H", 0.1667, 0.6667, 0.2633], ["H", 0.3333, 0.0, 0.2633], ["H", 0.1667, 0.1667, 0.2633], ["H", 0.3333, 0.5, 0.2633], ["H", 0.5, 0.8333, 0.2633], ["H", 0.5, 0.3333, 0.2633], ["H", 0.6667, 0.6667, 0.2633], ["H", 0.8333, 0.0, 0.2633], ["H", 0.6667, 0.1667, 0.2633], ["H", 0.8333, 0.5, 0.2633], ["H", 0.0, 0.8333, 0.2633], ["H", 0.0, 0.3333, 0.2633], ["O", 0.5504, 0.2275, 0.7222], ["Ta", 0.8432, 0.0752, 0.7677], ["Ta", 0.4759, 0.3386, 0.9368], ["O", 0.1713, 0.3589, 0.9649], ["Si", 0.3235, 0.8381, 0.6614], ["Si", 0.9602, 0.1264, 0.8425], ["O", 0.6868, 0.8193, 0.9632], ["Si", 0.3528, 0.4571, 0.7636], ["O", 0.3327, 0.6775, 0.9637], ["O", 0.1474, 0.7096, 0.7553], ["O", 0.6002, 0.5065, 0.7173], ["Si", 0.5833, 0.0934, 0.7289], ["O", 0.5212, 0.7978, 0.9198], ["O", 0.0034, 0.637, 0.9161], ["O", 0.5773, 0.2904, 0.8559], ["O", 0.8634, 0.1847, 0.6499], ["O", 0.3013, 0.8358, 0.8161], ["O", 0.8248, 0.6481, 0.7512], ["O", 0.7809, 0.8876, 0.7561], ["O", 0.6939, 0.3649, 0.6489], ["Si", 0.4813, 0.3357, 0.723], ["O", 0.836, 0.651, 0.649], ["O", 0.4234, 0.4112, 0.8415], ["O", 0.0576, 0.2829, 0.6939], ["O", 0.0566, 0.7805, 0.7109], ["O", 0.1195, 0.9108, 0.7959], ["O", 0.3292, 0.6961, 0.6485], ["O", 0.2817, 0.7811, 0.9131], ["O", 0.7012, 0.6846, 0.8479], ["Si", 0.6853, 0.844, 0.9274], ["O", 0.8529, 0.0179, 0.6948], ["O", 0.4101, 0.0951, 0.7957], ["Si", 0.4916, 0.1514, 0.8779], ["O", 0.5053, 0.6154, 0.7617], ["O", 0.8511, 0.6638, 0.963], ["O", 0.9813, 0.5092, 0.6482], ["O", 0.2324, 0.1904, 0.801], ["O", 0.1365, 0.8051, 0.9636], ["Si", 0.274, 0.3293, 0.823], ["O", 0.1737, 0.503, 0.9155], ["Ta", 0.6694, 0.6851, 0.7383], ["O", 0.8167, 0.5233, 0.8575], ["O", 0.3612, 0.3014, 0.6968], ["O", 0.343, 0.1862, 0.6464], ["O", 0.2111, 0.3391, 0.6483], ["O", 0.4671, 0.9807, 0.6479], ["O", 0.858, 0.1856, 0.9642], ["O", 0.328, 0.3687, 0.9182], ["O", 0.2376, 0.0423, 0.7485], ["O", 0.0221, 0.6204, 0.8134], ["Si", 0.9614, 0.145, 0.6721], ["O", 0.1819, 0.8375, 0.6474], ["O", 0.9944, 0.4423, 0.7322], ["Si", 0.6819, 0.922, 0.6871], ["O", 0.6017, 0.091, 0.8845], ["O", 0.5894, 0.0397, 0.8259], ["Si", 0.1865, 0.3705, 0.9289], ["O", 0.8442, 0.5124, 0.6978], ["Si", 0.2527, 0.0683, 0.7853], ["Si", 0.9922, 0.6571, 0.9513], ["O", 0.471, 0.9595, 0.9598], ["Si", 0.8381, 0.5084, 0.6623], ["O", 0.3378, 0.1891, 0.9633], ["Si", 0.9839, 0.6151, 0.8504], ["Si", 0.7643, 0.8318, 0.8674], ["O", 0.9895, 0.0286, 0.9621], ["O", 0.2463, 0.4521, 0.7369], ["Si", 0.6749, 0.0512, 0.8577], ["O", 0.6264, 0.773, 0.7061], ["O", 0.4064, 0.3411, 0.7544], ["Si", 0.3997, 0.8095, 0.9393], ["O", 0.9228, 0.9708, 0.8567], ["O", 0.0945, 0.5804, 0.8687], ["O", 0.0178, 0.0572, 0.6501], ["O", 0.7181, 0.1381, 0.7526], ["O", 0.3678, 0.0363, 0.8549], ["O", 0.8456, 0.1724, 0.8544], ["O", 0.502, 0.4958, 0.964], ["Ta", 0.2456, 0.8773, 0.7334], ["O", 0.2852, 0.4418, 0.7962], ["Ta", 0.6184, 0.4836, 0.8622], ["Si", 0.0779, 0.3534, 0.7272], ["O", 0.618, 0.0247, 0.6992], ["Si", 0.9266, 0.1152, 0.9419], ["Ta", 0.9594, 0.6081, 0.7322], ["O", 0.6345, 0.3377, 0.9614], ["Si", 0.1424, 0.6258, 0.9033], ["O", 0.488, 0.4784, 0.649], ["O", 0.7915, 0.0136, 0.9209], ["O", 0.5988, 0.4748, 0.9022], ["O", 0.4391, 0.1848, 0.9083], ["O", 0.6613, 0.872, 0.6517], ["O", 0.9072, 0.0917, 0.8064], ["Si", 0.4228, 0.0029, 0.8236], ["O", 0.3171, 0.8435, 0.6966], ["O", 0.0106, 0.2073, 0.7487], ["O", 0.6539, 0.8924, 0.8614], ["O", 0.7494, 0.7787, 0.9023], ["Si", 0.1318, 0.796, 0.8178], ["O", 0.0434, 0.2226, 0.918], ["O", 0.4444, 0.9632, 0.745], ["Si", 0.3504, 0.3284, 0.6619], ["O", 0.1248, 0.2617, 0.8429], ["O", 0.9949, 0.5167, 0.9654], ["O", 0.0643, 0.7948, 0.8508]]}, "structure_after_r2scan": {"lattice_angstrom": [[9.228, 5.328, 0.0], [-9.228, 5.328, 0.0], [0.0, 0.0, 44.714]], "sites_fractional": [["Si", 0.0013, 0.5015, 0.6117], ["Si", 0.1664, 0.8344, 0.6112], ["Si", 0.0037, 0.0078, 0.6137], ["Si", 0.1762, 0.3346, 0.6132], ["Si", 0.3331, 0.6702, 0.6128], ["Si", 0.3356, 0.1655, 0.61], ["Si", 0.5012, 0.4977, 0.6137], ["Si", 0.6651, 0.8364, 0.615], ["Si", 0.4972, 0.9987, 0.6126], ["Si", 0.6701, 0.3361, 0.6124], ["Si", 0.8351, 0.6658, 0.6134], ["Si", 0.8385, 0.1682, 0.6142], ["C", 0.1666, 0.6669, 0.5979], ["C", 0.3338, 0.9998, 0.5973], ["C", 0.1688, 0.1676, 0.5977], ["C", 0.3373, 0.5044, 0.5997], ["C", 0.5015, 0.8344, 0.5989], ["C", 0.5036, 0.3346, 0.598], ["C", 0.6675, 0.6686, 0.6015], ["C", 0.8332, 0.0001, 0.5998], ["C", 0.6688, 0.1666, 0.6008], ["C", 0.835, 0.5014, 0.5973], ["C", 0.9994, 0.8368, 0.6003], ["C", 0.0056, 0.3345, 0.6002], ["Si", 0.1665, 0.6664, 0.5562], ["Si", 0.3335, 0.9999, 0.5558], ["Si", 0.1664, 0.1666, 0.5561], ["Si", 0.3339, 0.5009, 0.5569], ["Si", 0.5005, 0.8334, 0.5567], ["Si", 0.5011, 0.334, 0.5562], ["Si", 0.6664, 0.6669, 0.5575], ["Si", 0.8329, 0.9997, 0.5571], ["Si", 0.667, 0.1663, 0.5572], ["Si", 0.8334, 0.5003, 0.556], ["Si", 0.9996, 0.8341, 0.557], ["Si", 0.0013, 0.3333, 0.557], ["C", 0.1667, 0.5, 0.5426], ["C", 0.3333, 0.8333, 0.5426], ["C", 0.1667, 1.0, 0.5426], ["C", 0.3333, 0.3333, 0.5426], ["C", 0.5, 0.6667, 0.5426], ["C", 0.5, 0.1667, 0.5426], ["C", 0.6667, 0.5, 0.5426], ["C", 0.8333, 0.8333, 0.5426], ["C", 0.6667, 1.0, 0.5426], ["C", 0.8333, 0.3333, 0.5426], ["C", 0.0, 0.6667, 0.5426], ["C", 0.0, 0.1667, 0.5426], ["Si", 0.1667, 0.5, 0.5003], ["Si", 0.3333, 0.8333, 0.5003], ["Si", 0.1667, 1.0, 0.5003], ["Si", 0.3333, 0.3333, 0.5003], ["Si", 0.5, 0.6667, 0.5003], ["Si", 0.5, 0.1667, 0.5003], ["Si", 0.6667, 0.5, 0.5003], ["Si", 0.8333, 0.8333, 0.5003], ["Si", 0.6667, 1.0, 0.5003], ["Si", 0.8333, 0.3333, 0.5003], ["Si", 0.0, 0.6667, 0.5003], ["Si", 0.0, 0.1667, 0.5003], ["C", 0.1667, 0.6667, 0.4862], ["C", 0.3333, 0.0, 0.4862], ["C", 0.1667, 0.1667, 0.4862], ["C", 0.3333, 0.5, 0.4862], ["C", 0.5, 0.8333, 0.4862], ["C", 0.5, 0.3333, 0.4862], ["C", 0.6667, 0.6667, 0.4862], ["C", 0.8333, 0.0, 0.4862], ["C", 0.6667, 0.1667, 0.4862], ["C", 0.8333, 0.5, 0.4862], ["C", 0.0, 0.8333, 0.4862], ["C", 0.0, 0.3333, 0.4862], ["Si", 0.1667, 0.6667, 0.4439], ["Si", 0.3333, 0.0, 0.4439], ["Si", 0.1667, 0.1667, 0.4439], ["Si", 0.3333, 0.5, 0.4439], ["Si", 0.5, 0.8333, 0.4439], ["Si", 0.5, 0.3333, 0.4439], ["Si", 0.6667, 0.6667, 0.4439], ["Si", 0.8333, 0.0, 0.4439], ["Si", 0.6667, 0.1667, 0.4439], ["Si", 0.8333, 0.5, 0.4439], ["Si", 0.0, 0.8333, 0.4439], ["Si", 0.0, 0.3333, 0.4439], ["C", 1.0, 0.5, 0.43], ["C", 0.1667, 0.8333, 0.43], ["C", 0.0, 0.0, 0.43], ["C", 0.1667, 0.3333, 0.43], ["C", 0.3333, 0.6667, 0.43], ["C", 0.3333, 0.1667, 0.43], ["C", 0.5, 0.5, 0.43], ["C", 0.6667, 0.8333, 0.43], ["C", 0.5, 1.0, 0.43], ["C", 0.6667, 0.3333, 0.43], ["C", 0.8333, 0.6667, 0.43], ["C", 0.8333, 0.1667, 0.43], ["Si", 1.0, 0.5, 0.3876], ["Si", 0.1667, 0.8333, 0.3876], ["Si", 0.0, 0.0, 0.3876], ["Si", 0.1667, 0.3333, 0.3876], ["Si", 0.3333, 0.6667, 0.3876], ["Si", 0.3333, 0.1667, 0.3876], ["Si", 0.5, 0.5, 0.3876], ["Si", 0.6667, 0.8333, 0.3876], ["Si", 0.5, 1.0, 0.3876], ["Si", 0.6667, 0.3333, 0.3876], ["Si", 0.8333, 0.6667, 0.3876], ["Si", 0.8333, 0.1667, 0.3876], ["C", 0.1667, 0.6667, 0.3735], ["C", 0.3333, 0.0, 0.3735], ["C", 0.1667, 0.1667, 0.3735], ["C", 0.3333, 0.5, 0.3735], ["C", 0.5, 0.8333, 0.3735], ["C", 0.5, 0.3333, 0.3735], ["C", 0.6667, 0.6667, 0.3735], ["C", 0.8333, 0.0, 0.3735], ["C", 0.6667, 0.1667, 0.3735], ["C", 0.8333, 0.5, 0.3735], ["C", 0.0, 0.8333, 0.3735], ["C", 0.0, 0.3333, 0.3735], ["H", 0.1667, 0.6667, 0.3496], ["H", 0.3333, 0.0, 0.3496], ["H", 0.1667, 0.1667, 0.3496], ["H", 0.3333, 0.5, 0.3496], ["H", 0.5, 0.8333, 0.3496], ["H", 0.5, 0.3333, 0.3496], ["H", 0.6667, 0.6667, 0.3496], ["H", 0.8333, 0.0, 0.3496], ["H", 0.6667, 0.1667, 0.3496], ["H", 0.8333, 0.5, 0.3496], ["H", 0.0, 0.8333, 0.3496], ["H", 0.0, 0.3333, 0.3496], ["Si", 0.9971, 0.4981, 0.002], ["Si", 0.1609, 0.8291, 0.0004], ["Si", 0.9972, 0.0034, 0.9994], ["Si", 0.1677, 0.3372, 0.0008], ["Si", 0.3314, 0.6654, 0.0009], ["Si", 0.3313, 0.1674, 0.0001], ["Si", 0.4992, 0.497, 1.0], ["Si", 0.6684, 0.8287, 0.0003], ["Si", 0.4937, 0.9906, 0.9972], ["Si", 0.6592, 0.3313, 0.9981], ["Si", 0.8318, 0.6639, 0.0003], ["Si", 0.8337, 0.1668, 0.0002], ["C", 0.1654, 0.6657, 0.0152], ["C", 0.3308, 0.9973, 0.0122], ["C", 0.1648, 0.1673, 0.0137], ["C", 0.3344, 0.5011, 0.0143], ["C", 0.5011, 0.8315, 0.0135], ["C", 0.4971, 0.3309, 0.0149], ["C", 0.6661, 0.6631, 0.0141], ["C", 0.8306, 0.9989, 0.0143], ["C", 0.6619, 0.163, 0.0111], ["C", 0.828, 0.4957, 0.0143], ["C", 0.9972, 0.8352, 0.0136], ["C", 0.9989, 0.3328, 0.0146], ["Si", 0.1666, 0.6666, 0.0567], ["Si", 0.3331, 0.9994, 0.0555], ["Si", 0.1663, 0.1667, 0.0561], ["Si", 0.3338, 0.5002, 0.0563], ["Si", 0.5006, 0.8335, 0.0559], ["Si", 0.4997, 0.3331, 0.0563], ["Si", 0.6666, 0.6656, 0.0562], ["Si", 0.8328, 0.9996, 0.0562], ["Si", 0.6651, 0.1657, 0.0551], ["Si", 0.8314, 0.4987, 0.0562], ["Si", 0.9994, 0.834, 0.056], ["Si", 0.9998, 0.3333, 0.0565], ["C", 0.1667, 0.5, 0.0703], ["C", 0.3333, 0.8333, 0.0703], ["C", 0.1667, 1.0, 0.0703], ["C", 0.3333, 0.3333, 0.0703], ["C", 0.5, 0.6667, 0.0703], ["C", 0.5, 0.1667, 0.0703], ["C", 0.6667, 0.5, 0.0703], ["C", 0.8333, 0.8333, 0.0703], ["C", 0.6667, 1.0, 0.0703], ["C", 0.8333, 0.3333, 0.0703], ["C", 0.0, 0.6667, 0.0703], ["C", 0.0, 0.1667, 0.0703], ["Si", 0.1667, 0.5, 0.1126], ["Si", 0.3333, 0.8333, 0.1126], ["Si", 0.1667, 1.0, 0.1126], ["Si", 0.3333, 0.3333, 0.1126], ["Si", 0.5, 0.6667, 0.1126], ["Si", 0.5, 0.1667, 0.1126], ["Si", 0.6667, 0.5, 0.1126], ["Si", 0.8333, 0.8333, 0.1126], ["Si", 0.6667, 1.0, 0.1126], ["Si", 0.8333, 0.3333, 0.1126], ["Si", 0.0, 0.6667, 0.1126], ["Si", 0.0, 0.1667, 0.1126], ["C", 0.1667, 0.6667, 0.1267], ["C", 0.3333, 0.0, 0.1267], ["C", 0.1667, 0.1667, 0.1267], ["C", 0.3333, 0.5, 0.1267], ["C", 0.5, 0.8333, 0.1267], ["C", 0.5, 0.3333, 0.1267], ["C", 0.6667, 0.6667, 0.1267], ["C", 0.8333, 0.0, 0.1267], ["C", 0.6667, 0.1667, 0.1267], ["C", 0.8333, 0.5, 0.1267], ["C", 0.0, 0.8333, 0.1267], ["C", 0.0, 0.3333, 0.1267], ["Si", 0.1667, 0.6667, 0.1689], ["Si", 0.3333, 0.0, 0.1689], ["Si", 0.1667, 0.1667, 0.1689], ["Si", 0.3333, 0.5, 0.1689], ["Si", 0.5, 0.8333, 0.1689], ["Si", 0.5, 0.3333, 0.1689], ["Si", 0.6667, 0.6667, 0.1689], ["Si", 0.8333, 0.0, 0.1689], ["Si", 0.6667, 0.1667, 0.1689], ["Si", 0.8333, 0.5, 0.1689], ["Si", 0.0, 0.8333, 0.1689], ["Si", 0.0, 0.3333, 0.1689], ["C", 1.0, 0.5, 0.1829], ["C", 0.1667, 0.8333, 0.1829], ["C", 0.0, 0.0, 0.1829], ["C", 0.1667, 0.3333, 0.1829], ["C", 0.3333, 0.6667, 0.1829], ["C", 0.3333, 0.1667, 0.1829], ["C", 0.5, 0.5, 0.1829], ["C", 0.6667, 0.8333, 0.1829], ["C", 0.5, 1.0, 0.1829], ["C", 0.6667, 0.3333, 0.1829], ["C", 0.8333, 0.6667, 0.1829], ["C", 0.8333, 0.1667, 0.1829], ["Si", 1.0, 0.5, 0.2252], ["Si", 0.1667, 0.8333, 0.2252], ["Si", 0.0, 0.0, 0.2252], ["Si", 0.1667, 0.3333, 0.2252], ["Si", 0.3333, 0.6667, 0.2252], ["Si", 0.3333, 0.1667, 0.2252], ["Si", 0.5, 0.5, 0.2252], ["Si", 0.6667, 0.8333, 0.2252], ["Si", 0.5, 1.0, 0.2252], ["Si", 0.6667, 0.3333, 0.2252], ["Si", 0.8333, 0.6667, 0.2252], ["Si", 0.8333, 0.1667, 0.2252], ["C", 0.1667, 0.6667, 0.2393], ["C", 0.3333, 0.0, 0.2393], ["C", 0.1667, 0.1667, 0.2393], ["C", 0.3333, 0.5, 0.2393], ["C", 0.5, 0.8333, 0.2393], ["C", 0.5, 0.3333, 0.2393], ["C", 0.6667, 0.6667, 0.2393], ["C", 0.8333, 0.0, 0.2393], ["C", 0.6667, 0.1667, 0.2393], ["C", 0.8333, 0.5, 0.2393], ["C", 0.0, 0.8333, 0.2393], ["C", 0.0, 0.3333, 0.2393], ["H", 0.1667, 0.6667, 0.2633], ["H", 0.3333, 0.0, 0.2633], ["H", 0.1667, 0.1667, 0.2633], ["H", 0.3333, 0.5, 0.2633], ["H", 0.5, 0.8333, 0.2633], ["H", 0.5, 0.3333, 0.2633], ["H", 0.6667, 0.6667, 0.2633], ["H", 0.8333, 0.0, 0.2633], ["H", 0.6667, 0.1667, 0.2633], ["H", 0.8333, 0.5, 0.2633], ["H", 0.0, 0.8333, 0.2633], ["H", 0.0, 0.3333, 0.2633], ["O", 0.5381, 0.1788, 0.7235], ["Ta", 0.832, 0.0269, 0.769], ["Ta", 0.4745, 0.3258, 0.9371], ["O", 0.1722, 0.3549, 0.9649], ["Si", 0.3201, 0.8349, 0.6618], ["Si", 0.9499, 0.0848, 0.8441], ["O", 0.6856, 0.8142, 0.9643], ["Si", 0.3458, 0.4158, 0.764], ["O", 0.331, 0.6729, 0.9644], ["O", 0.1436, 0.6534, 0.7513], ["O", 0.5973, 0.4596, 0.7191], ["Si", 0.5634, 0.039, 0.7311], ["O", 0.5199, 0.7893, 0.9209], ["O", 0.0036, 0.6318, 0.9163], ["O", 0.5928, 0.2589, 0.8585], ["O", 0.858, 0.1689, 0.6509], ["O", 0.3168, 0.8113, 0.8169], ["O", 0.8112, 0.5913, 0.7556], ["O", 0.7779, 0.8398, 0.7581], ["O", 0.6933, 0.3566, 0.649], ["Si", 0.4712, 0.2897, 0.7234], ["O", 0.8365, 0.6422, 0.6499], ["O", 0.4154, 0.3546, 0.8414], ["O", 0.0505, 0.2495, 0.6955], ["O", 0.0312, 0.7516, 0.7171], ["O", 0.1497, 0.8603, 0.7841], ["O", 0.3263, 0.6925, 0.6494], ["O", 0.2814, 0.7755, 0.9138], ["O", 0.6897, 0.6499, 0.8496], ["Si", 0.6825, 0.8296, 0.9284], ["O", 0.8436, 0.9912, 0.695], ["O", 0.4179, 0.0734, 0.7962], ["Si", 0.4901, 0.1222, 0.88], ["O", 0.4991, 0.5738, 0.7618], ["O", 0.8512, 0.6602, 0.9634], ["O", 0.9831, 0.5017, 0.6482], ["O", 0.2129, 0.1289, 0.8026], ["O", 0.1351, 0.8007, 0.964], ["Si", 0.2641, 0.2756, 0.8235], ["O", 0.1735, 0.4966, 0.9155], ["Ta", 0.6667, 0.6395, 0.7392], ["O", 0.8197, 0.5007, 0.8527], ["O", 0.3571, 0.2756, 0.6973], ["O", 0.3405, 0.1748, 0.6464], ["O", 0.2087, 0.3278, 0.6495], ["O", 0.4662, 0.9765, 0.6489], ["O", 0.8538, 0.1724, 0.9639], ["O", 0.3278, 0.3594, 0.9184], ["O", 0.2499, 0.0324, 0.7455], ["O", 0.041, 0.579, 0.8112], ["Si", 0.9506, 0.1197, 0.6724], ["O", 0.1797, 0.8346, 0.6475], ["O", 0.9694, 0.387, 0.735], ["Si", 0.6748, 0.8802, 0.6878], ["O", 0.5909, 0.0511, 0.8873], ["O", 0.5931, 0.0181, 0.828], ["Si", 0.1861, 0.3633, 0.9289], ["O", 0.8475, 0.4895, 0.6975], ["Si", 0.265, 0.0419, 0.7821], ["Si", 0.9919, 0.6535, 0.9515], ["O", 0.47, 0.9541, 0.9604], ["Si", 0.8392, 0.4982, 0.662], ["O", 0.3367, 0.1817, 0.9637], ["Si", 0.9871, 0.5942, 0.8463], ["Si", 0.7515, 0.7955, 0.8692], ["O", 0.9903, 0.0223, 0.9628], ["O", 0.2324, 0.4103, 0.7391], ["Si", 0.6701, 0.0196, 0.8602], ["O", 0.635, 0.7317, 0.7061], ["O", 0.3999, 0.2998, 0.7555], ["Si", 0.3996, 0.8043, 0.9401], ["O", 0.9126, 0.9307, 0.8588], ["O", 0.0984, 0.5805, 0.8689], ["O", 0.0114, 0.0389, 0.6502], ["O", 0.6997, 0.0817, 0.7546], ["O", 0.3682, 0.014, 0.8555], ["O", 0.8425, 0.1364, 0.8577], ["O", 0.5024, 0.4862, 0.9637], ["Ta", 0.2245, 0.8415, 0.7351], ["O", 0.2792, 0.3902, 0.7969], ["Ta", 0.6158, 0.4468, 0.8607], ["Si", 0.0637, 0.3091, 0.7294], ["O", 0.595, 0.9644, 0.702], ["Si", 0.9256, 0.1042, 0.9419], ["Ta", 0.9479, 0.5624, 0.7342], ["O", 0.6328, 0.3299, 0.9617], ["Si", 0.1426, 0.6207, 0.9036], ["O", 0.4843, 0.4664, 0.6503], ["O", 0.7958, 0.9962, 0.9203], ["O", 0.599, 0.4498, 0.9005], ["O", 0.4381, 0.1648, 0.9095], ["O", 0.6551, 0.8449, 0.6521], ["O", 0.8904, 0.0488, 0.8082], ["Si", 0.4278, 0.9815, 0.8247], ["O", 0.3003, 0.8361, 0.6969], ["O", 0.0005, 0.1619, 0.7505], ["O", 0.6439, 0.8582, 0.8625], ["O", 0.737, 0.7504, 0.9045], ["Si", 0.1466, 0.7556, 0.8119], ["O", 0.0426, 0.2153, 0.9184], ["O", 0.4235, 0.9136, 0.7479], ["Si", 0.3473, 0.3142, 0.6627], ["O", 0.117, 0.2154, 0.8436], ["O", 0.9939, 0.5134, 0.9657], ["O", 0.0605, 0.7723, 0.8406]]}, "definitions": "The barrier for holes is the channel's valence edge less the insulator's, and that for electrons is the insulator's conduction edge less the channel's. By our own rule, the glass's valence edge passes over one filled level for every 20 anions, which in oxides usually puts it 0.2 to 0.7 eV under the highest, and with nitrogen can put it further. Its conduction edge passes over up to as many empty levels that are spread over fewer than ten atoms.", "run_times": ["r²SCAN and HSE06 on the channel's crystal (8 atoms): 8 s on 16 vCPUs (Intel Xeon).", "melt, quench and vibrations of the glass with PET-MAD, 6 runs (124 atoms): 1,035 to 2,204 s each on 4 vCPUs (AMD EPYC, Intel Xeon).", "r²SCAN relaxation of the glass in the DFT code, 6 runs (124 atoms): 179 to 843 s each on 16 vCPUs (AMD EPYC).", "levels of the glass in the DFT code, once with HSE06 and twice with dielectric-dependent PBE0, 6 runs (124 atoms): 319 to 1,192 s each on 16 vCPUs (AMD EPYC, Intel Xeon).", "melt and quench of the insulator on the channel with PET-MAD, 10 runs (273 atoms): 682 to 2,113 s each on 16 vCPUs (AMD EPYC, Intel Xeon).", "r²SCAN relaxation of the stack in the DFT code, 10 runs (369 atoms): 154 to 502 s each on 16 vCPUs (AMD EPYC, Intel Xeon)."]}